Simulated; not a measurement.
{"formula": "C11H8Cl2N2O2", "space_group": "P-1", "property": "effective masses", "method": {"name": "r²SCAN+rVV10 without spin–orbit coupling or phonons, as the bare bands' conductivity masses, averaged over each edge's carriers at 300 K", "program": "The DFT code and BoltzTraP2 26.3.1"}, "notes": ["A carrier's mass is the harmonic mean over directions.", "The distance to the next band is the least at one k-point, among the states within 0.1 eV of the edge.", "A density-of-states mass gives the effective density of states at 300 K, and can lie under the conductivity mass where a band isn't parabolic.", "Values are capped at 50 mₑ. A heavier mass is only rough, and the interpolation's noise can make it far too light.", "Coordinates of k are in the reciprocal axes of the conventional cell.", "The remaining notes are on the crystal's structure and ground state.", "In a crystal of molecules, the gap in r²SCAN+rVV10 was typically 35 to 45% narrower than by G₀W₀ in our tests."], "caution": "Some of these results are doubtful; see the notes after them.", "structure": {"cell": {"a": 4.064, "b": 10.158, "c": 13.163, "alpha": 88.31, "beta": 85.98, "gamma": 87.82}, "sites": [["C", "2i", 0.0726, 0.1677, 0.048], ["C", "2i", 0.0868, 0.8348, 0.7706], ["C", "2i", 0.0876, 0.1106, 0.1444], ["C", "2i", 0.1204, 0.7179, 0.9632], ["C", "2i", 0.1946, 0.7433, 0.5464], ["C", "2i", 0.2742, 0.8692, 0.5965], ["C", "2i", 0.2843, 0.7216, 0.7846], ["C", "2i", 0.3003, 0.6625, 0.8808], ["C", "2i", 0.2786, 0.2411, 0.6703], ["C", "2i", 0.388, 0.6084, 0.399], ["C", "2i", 0.3957, 0.3691, 0.6834], ["H", "2i", 0.1026, 0.1869, 0.7188], ["H", "2i", 0.2103, 0.1236, 0.9836], ["H", "2i", 0.257, 0.9525, 0.5429], ["H", "2i", 0.2361, 0.5264, 0.422], ["H", "2i", 0.3268, 0.4346, 0.7448], ["H", "2i", 0.4303, 0.679, 0.721], ["H", "2i", 0.4553, 0.575, 0.892], ["H", "2i", 0.5291, 0.8629, 0.6189], ["O", "2i", 0.0107, 0.3326, 0.4196], ["O", "2i", 0.0489, 0.8987, 0.68], ["N", "2i", 0.384, 0.7192, 0.4562], ["N", "2i", 0.4096, 0.1879, 0.586], ["Cl", "2i", 0.1408, 0.6445, 0.0837], ["Cl", "2i", 0.3189, 0.9661, 0.1607]], "relaxed_in": "r²SCAN+rVV10", "starting_structure": "a measured one from the Crystallography Open Database"}, "values": {"electron_mass_mₑ": 2.9, "electron_masses_by_direction_mₑ": {"at 3° from a": 1.1, "at 3° from the normal to the ac plane": 9.2, "normal to the ab plane": "over 50"}, "electron_density_of_states_mass_mₑ": 3.8, "effective_density_of_conduction_states_at_300_K_per_cm3": 1.9e+20, "conduction_bottom_at": "zone-boundary point k = (0, 0, 0.5)", "distance_to_the_next_conduction_band_eV": 0.05, "hole_mass_mₑ": 5.1, "hole_masses_by_direction_mₑ": {"at 17° from b": 2.7, "at 17° from the normal to the bc plane": 5.0, "normal to the ab plane": "over 50"}, "hole_density_of_states_mass_mₑ": 4.0, "effective_density_of_valence_states_at_300_K_per_cm3": 2e+20, "valence_top_at": "zone-boundary point k = (0.5, 0, 0)", "distance_to_the_next_valence_band_eV": 0.09}, "ground_state": {"method": "r²SCAN+rVV10", "program": "dft", "energy_above_hull_meV_per_atom": 370, "magnetic_order": "none"}, "notes_on_the_results": {"notes": ["Electrons, whose edge lies at the zone-boundary point k = (0, 0, 0.5): 1.07 mₑ at 3° from a, 9.23 at 3° from the normal to the ac plane and 360 normal to the ab plane, with a harmonic mean of 2.86. Their density-of-states mass, with all bands and valleys, is 3.81 mₑ. At the edge's own wavevector, the next band lies 0.15 eV higher. Among the states within 0.1 eV of the edge, that vertical distance falls to about 0.05 eV.", "Holes, whose edge lies at the zone-boundary point k = (0.5, 0, 0): 2.68 mₑ at 17° from b, 5.01 at 17° from the normal to the bc plane and 51 normal to the ab plane, with a harmonic mean of 5.07. Their density-of-states mass, with all bands and valleys, is 3.99 mₑ. At the edge's own wavevector, the next band lies 0.25 eV lower. Among the states within 0.1 eV of the edge, that vertical distance falls to about 0.09 eV.", "The remaining notes are on the crystal's structure and ground state.", "Its volume ends 7% smaller than in the measured structure from which it began. The calculation leaves out thermal and zero-point expansion."], "on_the_method": {"known_error": "We have no test on crystals of molecules or on bands as narrow as its holes', whose masses depend strongly on the functional, and whose real carriers often hop as small polarons."}}, "run_times": {"this_property": ["r²SCAN+rVV10 single point with band energies, 4 runs (50 atoms, 20 k-points): from 9 s (bands at 52 k-points) to 56 s (bands at 320 k-points) on 16 vCPUs, summing to 1.9 min.", "BoltzTraP2, band interpolation and Boltzmann transport (50 atoms, 4 bands, 267 irreducible k-points): 3 s on 4 vCPUs (AMD EPYC).", "Together these used 31 vCPU-minutes."]}}